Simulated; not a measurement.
{"material": "amorphous SiO₂/largely crystalline HfO₂ with an oxide layer of 50% Ce and 50% Cs, at 3.6×10¹⁴ cations/cm²", "family": "thinner and thicker dipole layers between amorphous silica and largely crystalline hafnia", "design": {"dopant": "Ce", "codopant": "Cs", "share": 50, "cations": 4}, "added_cations_1e14_per_cm2": {"Ce": 1.81, "Cs": 1.81}, "method": "Learned potentials made this structure. NEP89 quenched the two films, and PET-MAD relaxed them, and then, with every mass set to 25 u, melted the middle of the stack at 5000 K, held it at 3200 K for 4.5 ps, cooled it to 1400 K in 9 ps and then to 100 K, and relaxed it. r²SCAN at 500 eV (PAW, Γ point, dipole correction) then relaxed it for up to 12 steps, towards 0.12 eV/Å. Atoms tagged 0 stayed where the potentials put them, and those tagged 2 moved as one body. The undoped stacks' and crystalline oxides' values were calculated beforehand in the DFT code, with the same PAW files. A threshold shift is the vacuum step of a blank, which is the same stack with a layer of HfO₂, less this stack's. The blank's layer has as many cations as this one. What HSE06 adds to the blank is taken from a blank with eight. No cell was tested for whether bonds still join the silica to the hafnia.", "check_against_measurements": "At this dose the method failed its check. With La, Al and Y, mean shifts from the blank were 0.165 V off, where predicting no shift gives 0.166, though the three came out in the measured order. From the stack with no layer, which wasn't the check's zero, they were 0.05 V off. The measured values were interpolated or scaled from other doses, and the other elements and quantities are unchecked at this one. No measured shift was compared for Ce. No measured shift was compared for Cs.", "limits": "There is no silicon channel, gate metal or fixed charge, and the layer was put at the interface by hand. The potentials have no explicit long-range electrostatics. PET-MAD's energies favour large dipoles more than r²SCAN's do, so it probably exaggerates differences between layers. The slab's free faces can set its gap. The melt's height is fixed by an assumed volume for each oxide, which the added thickness mostly repeats.", "note": "This is one small glass. Its step scatters from glass to glass by 0.6 to 1.2 V, depending on the layer, so only the mean of many is a prediction. A state's shares are as the DFT code divides it among the atoms, and another division would give other shares.", "zero_of_the_shifts": "The blank only adds HfO₂ to HfO₂, which should shift nothing, yet its vacuum step lies 0.21 ± 0.05 V from that of the stack with no layer, for an unknown cause. So the zero of these shifts is unsure by about that much, and those from the blank were mostly more negative than the measured ones.", "threshold_shift_of_all_cells_V": {"mean": -0.886, "standard_error": 0.075, "cells": 119, "mean_from_the_stack_with_no_layer": -0.658}, "r2SCAN": {"vacuum_step_hafnia_less_silica_eV": -0.687, "slab_gap_eV": 0.679, "highest_filled_state_shares": {"O": 0.95, "Si": 0.0, "Hf": 0.05, "Ce": 0.0, "Cs": 0.0}, "lowest_empty_state_shares": {"O": 0.03, "Si": 0.0, "Hf": 0.0, "Ce": 0.97, "Cs": 0.0}, "threshold_shift_V": -1.165, "largest_force_left_eV_per_angstrom": 0.055, "dopants": {"Ce": {"effective_coordination_number": 3.57, "oxygen_bond_angstrom": 2.103, "share_of_its_oxygens_on_Si": 0.29, "share_of_its_oxygens_on_Hf": 0.71}, "Cs": {"effective_coordination_number": 5.63, "oxygen_bond_angstrom": 3.054, "share_of_its_oxygens_on_Si": 0.5, "share_of_its_oxygens_on_Hf": 0.7}}, "Si_O_Si_bridges": 45, "oxygens_on_one_Si": 6, "O_O_bonds": 0}, "structure_from_the_learned_potentials": {"cell_angstrom": [10.5, 10.5, 28.0], "elements": "O O O O Si O Si O O O O O Si O O Si Si Si O Si Si O O O Si O Si O O Si O O O Si O O O O O Si Si O O Si O O O O O Si Si O O O O O O Si Si O Si O O O Si Si O O Si O O Si O O Hf Hf O O O O O O O O O Hf Hf O Hf O Hf Hf Hf Hf O O Hf O Hf O O O O O O O O Hf Hf O Hf Hf Hf O O O Hf O O O O O O Hf O Hf O O O O O O Hf Hf O O O Hf O O O O Hf Hf O O O Ce O Ce Cs O Cs", "tags": "101100001101111010111001000011101101111100010001011101000000111001010010112112121122211212111222212212111212222211222221211211111212212111122212111111111", "positions_angstrom": [[2.754, 9.521, 11.487], [8.443, 6.073, 7.604], [5.463, 5.027, 9.351], [5.039, 0.186, 11.564], [9.724, 2.888, 8.085], [2.887, 0.908, 7.789], [4.263, 3.494, 6.757], [10.034, 6.24, 5.594], [0.997, 9.255, 9.709], [0.451, 0.281, 11.762], [4.219, 4.968, 6.09], [10.144, 6.65, 9.95], [3.724, 1.716, 8.965], [4.751, 7.301, 10.282], [0.971, 5.618, 11.972], [7.697, 0.242, 5.615], [9.895, 0.845, 12.865], [8.454, 5.959, 5.97], [7.361, 0.966, 10.909], [2.556, 5.214, 11.748], [4.986, 6.898, 11.836], [3.634, 6.554, 7.952], [2.22, 6.694, 5.788], [9.246, 2.193, 12.137], [1.938, 1.7, 6.703], [7.77, 4.581, 5.38], [6.352, 8.117, 5.874], [4.83, 7.526, 5.73], [7.914, 5.674, 10.004], [6.016, 0.36, 10.296], [7.192, 3.444, 10.875], [3.028, 2.708, 6.001], [8.92, 8.863, 8.823], [9.177, 5.718, 9.011], [8.655, 2.882, 6.898], [9.133, 2.122, 9.409], [5.48, 7.936, 12.965], [3.466, 6.537, 12.394], [3.065, 1.492, 10.444], [8.304, 2.245, 10.807], [7.491, 9.409, 8.258], [9.236, 10.458, 5.171], [0.541, 7.594, 7.688], [1.162, 9.425, 11.288], [6.641, 9.567, 5.142], [3.904, 3.24, 8.35], [10.012, 4.357, 8.72], [6.567, 9.542, 9.575], [6.643, 8.289, 7.457], [4.17, 6.051, 9.375], [6.617, 4.904, 10.49], [3.085, 0.908, 13.215], [7.672, 0.173, 7.249], [0.455, 8.169, 11.979], [0.144, 10.117, 7.456], [0.609, 8.67, 5.287], [5.844, 3.1, 6.586], [0.024, 8.908, 8.536], [0.727, 7.261, 6.088], [7.322, 1.73, 5.062], [10.35, 6.719, 11.582], [0.202, 1.136, 14.237], [2.916, 5.4, 10.157], [1.306, 0.767, 5.531], [0.179, 10.134, 5.826], [3.437, 0.489, 11.723], [0.671, 2.4, 7.504], [9.004, 6.674, 12.476], [3.73, 6.478, 6.354], [7.495, 7.1, 5.328], [5.259, 1.201, 9.136], [7.357, 3.101, 5.969], [2.313, 1.703, 18.785], [2.888, 1.921, 15.69], [7.453, 7.246, 22.509], [3.544, 2.375, 17.472], [10.497, 7.253, 17.14], [8.601, 1.996, 22.937], [7.517, 5.271, 18.769], [8.927, 3.748, 21.124], [10.136, 1.697, 19.196], [10.289, 8.976, 19.14], [3.351, 5.492, 22.935], [0.953, 3.743, 20.932], [0.914, 8.996, 22.89], [1.225, 0.136, 18.7], [1.988, 0.325, 14.898], [8.602, 8.994, 22.938], [9.23, 5.744, 17.778], [6.202, 3.748, 20.925], [6.329, 7.087, 18.834], [6.222, 0.44, 18.758], [3.911, 8.99, 17.471], [7.454, 3.746, 22.511], [3.357, 9.0, 22.934], [6.161, 8.998, 22.879], [4.793, 8.998, 21.404], [7.384, 2.215, 18.548], [10.045, 8.997, 21.415], [3.356, 1.997, 22.933], [8.719, 10.238, 13.074], [3.672, 3.746, 21.116], [10.443, 5.702, 19.273], [4.423, 8.981, 15.519], [5.373, 8.991, 19.168], [3.677, 7.247, 21.124], [5.189, 3.819, 17.079], [4.792, 1.998, 21.404], [7.456, 0.245, 22.511], [0.912, 1.998, 22.892], [10.044, 1.997, 21.416], [2.206, 3.745, 22.514], [9.223, 8.971, 17.151], [10.393, 0.163, 16.974], [8.926, 7.249, 21.119], [6.156, 5.497, 22.881], [2.206, 7.246, 22.515], [6.203, 7.245, 20.923], [0.955, 7.249, 20.93], [9.326, 4.052, 16.777], [3.676, 0.249, 21.117], [4.951, 5.5, 19.24], [4.791, 0.422, 17.432], [2.211, 0.246, 22.516], [4.974, 2.123, 19.298], [1.185, 7.424, 18.852], [2.607, 4.154, 17.39], [3.533, 6.105, 15.179], [8.554, 8.364, 15.326], [0.909, 5.501, 22.883], [8.07, 7.537, 18.0], [8.599, 5.499, 22.934], [4.79, 5.496, 21.406], [6.161, 3.786, 18.837], [6.16, 1.999, 22.878], [2.768, 7.09, 17.715], [5.272, 7.212, 17.222], [3.902, 5.571, 17.046], [2.45, 9.078, 19.169], [8.929, 0.246, 21.125], [0.955, 0.245, 20.935], [6.204, 0.246, 20.925], [3.599, 7.837, 14.234], [10.04, 5.5, 21.41], [1.987, 8.913, 14.235], [2.963, 3.92, 12.468], [5.984, 5.59, 11.837], [9.209, 1.958, 17.441], [7.799, 10.324, 17.658], [7.946, 8.323, 13.441], [1.022, 4.198, 14.694], [2.268, 10.038, 16.841], [5.17, 2.999, 13.851]]}, "structure_after_r2SCAN": {"cell_angstrom": [10.5, 10.5, 28.0], "elements": "O O O O Si O Si O O O O O Si O O Si Si Si O Si Si O O O Si O Si O O Si O O O Si O O O O O Si Si O O Si O O O O O Si Si O O O O O O Si Si O Si O O O Si Si O O Si O O Si O O Hf Hf O O O O O O O O O Hf Hf O Hf O Hf Hf Hf Hf O O Hf O Hf O O O O O O O O Hf Hf O Hf Hf Hf O O O Hf O O O O O O Hf O Hf O O O O O O Hf Hf O O O Hf O O O O Hf Hf O O O Ce O Ce Cs O Cs", "tags": "101100001101111010111001000011101101111100010001011101000000111001010010112112121122211212111222212212111212222211222221211211111212212111122212111111111", "positions_angstrom": [[2.69, 9.561, 11.524], [8.443, 6.073, 7.604], [5.418, 5.088, 9.393], [5.021, 0.135, 11.509], [9.724, 2.888, 8.085], [2.887, 0.908, 7.789], [4.263, 3.494, 6.757], [10.034, 6.24, 5.594], [1.016, 9.259, 9.698], [0.44, 0.45, 11.634], [4.219, 4.968, 6.09], [10.119, 6.66, 9.961], [3.733, 1.717, 8.95], [4.749, 7.395, 10.306], [0.982, 5.882, 12.05], [7.697, 0.242, 5.615], [9.959, 1.021, 12.803], [8.454, 5.959, 5.97], [7.33, 1.022, 10.928], [2.537, 5.399, 11.814], [4.998, 7.033, 11.877], [3.634, 6.554, 7.952], [2.22, 6.694, 5.788], [9.234, 2.34, 12.102], [1.938, 1.7, 6.703], [7.77, 4.581, 5.38], [6.352, 8.117, 5.874], [4.83, 7.526, 5.73], [7.893, 5.699, 9.994], [6.019, 0.376, 10.279], [7.128, 3.496, 10.877], [3.028, 2.708, 6.001], [8.92, 8.86, 8.823], [9.169, 5.716, 9.015], [8.655, 2.882, 6.898], [9.079, 2.145, 9.396], [5.506, 8.1, 12.973], [3.48, 6.693, 12.441], [3.076, 1.51, 10.426], [8.258, 2.314, 10.796], [7.491, 9.409, 8.258], [9.236, 10.458, 5.171], [0.541, 7.594, 7.688], [1.091, 9.531, 11.277], [6.641, 9.567, 5.142], [3.904, 3.24, 8.35], [10.012, 4.357, 8.72], [6.603, 9.557, 9.591], [6.643, 8.289, 7.457], [4.15, 6.14, 9.413], [6.584, 4.975, 10.518], [3.18, 0.995, 13.182], [7.672, 0.173, 7.249], [0.167, 8.376, 11.911], [0.144, 10.117, 7.456], [0.609, 8.67, 5.287], [5.844, 3.1, 6.586], [0.024, 8.908, 8.536], [0.727, 7.261, 6.088], [7.322, 1.73, 5.062], [10.268, 6.834, 11.588], [0.298, 1.314, 14.133], [2.89, 5.532, 10.217], [1.306, 0.767, 5.531], [0.179, 10.134, 5.826], [3.444, 0.516, 11.701], [0.671, 2.4, 7.504], [8.933, 6.726, 12.501], [3.73, 6.478, 6.354], [7.495, 7.1, 5.328], [5.268, 1.196, 9.103], [7.357, 3.101, 5.969], [1.933, 2.182, 18.685], [2.754, 2.224, 15.636], [7.062, 7.771, 22.544], [3.23, 2.832, 17.429], [10.091, 7.777, 17.178], [8.21, 2.522, 22.971], [7.116, 5.796, 18.789], [8.536, 4.273, 21.158], [9.764, 2.223, 19.252], [9.864, 9.496, 19.162], [2.96, 6.018, 22.969], [0.562, 4.269, 20.966], [0.523, 9.521, 22.924], [0.799, 0.662, 18.743], [2.059, 0.482, 14.898], [8.211, 9.52, 22.972], [8.822, 6.271, 17.792], [5.811, 4.274, 20.959], [5.914, 7.608, 18.856], [5.816, 0.933, 18.809], [3.468, 9.448, 17.538], [7.062, 4.272, 22.545], [2.966, 9.525, 22.968], [5.77, 9.523, 22.913], [4.402, 9.524, 21.438], [6.997, 2.711, 18.635], [9.654, 9.522, 21.449], [2.965, 2.522, 22.968], [8.776, 10.424, 13.06], [3.281, 4.272, 21.151], [10.014, 6.227, 19.298], [3.816, 9.6, 15.459], [4.957, 9.488, 19.224], [3.286, 7.772, 21.158], [4.849, 4.316, 17.106], [4.401, 2.524, 21.438], [7.065, 0.77, 22.545], [0.521, 2.523, 22.926], [9.653, 2.523, 21.45], [1.815, 4.27, 22.548], [8.816, 9.493, 17.194], [9.94, 0.711, 17.058], [8.534, 7.775, 21.153], [5.765, 6.023, 22.916], [1.815, 7.772, 22.549], [5.812, 7.77, 20.957], [0.564, 7.775, 20.965], [8.913, 4.567, 16.798], [3.285, 0.774, 21.152], [4.55, 6.016, 19.237], [4.392, 0.85, 17.481], [1.82, 0.771, 22.55], [4.57, 2.632, 19.301], [0.767, 7.937, 18.89], [2.246, 4.583, 17.252], [3.254, 6.586, 15.213], [8.25, 8.802, 15.312], [0.518, 6.026, 22.917], [7.644, 8.057, 17.994], [8.208, 6.024, 22.968], [4.399, 6.021, 21.44], [5.786, 4.297, 18.886], [5.769, 2.525, 22.912], [2.366, 7.515, 17.806], [4.857, 7.779, 17.223], [3.522, 6.039, 17.091], [2.052, 9.586, 19.196], [8.538, 0.772, 21.159], [0.564, 0.771, 20.969], [5.813, 0.771, 20.959], [3.401, 8.196, 14.148], [9.649, 6.025, 21.444], [1.717, 9.096, 14.033], [2.877, 4.084, 12.544], [5.98, 5.706, 11.862], [8.795, 2.492, 17.5], [7.37, 10.835, 17.671], [7.995, 8.524, 13.367], [0.756, 4.341, 14.657], [1.781, 10.401, 16.862], [5.086, 3.176, 13.922]]}, "run_times": ["melt and quench of 2 cells with the learned potential PET-MAD, 64 runs (153 atoms): 3,071 to 5,132 s each on 4 vCPUs (AMD EPYC, Intel Xeon).", "r²SCAN relaxation, 125 runs (153 atoms): 310 to 4,930 s each on 16 vCPUs (AMD EPYC, Intel Xeon).", "HSE06 single point, 4 runs (153 atoms): 398 to 984 s each on 16 vCPUs (AMD EPYC, Intel Xeon).", "r²SCAN relaxation, with no result as it passed its time limit: 21,604 s on 16 vCPUs (AMD EPYC)."]}